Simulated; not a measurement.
{"formula": "NaCa2InF8", "space_group": "Pmmm", "property": "Bader charges", "method": {"name": "r²SCAN, with Bader's analysis of the density", "program": "our DFT code", "known_error": "In our tests on over 100 crystals, our DFT code's and VASP's mean charges of an element differed by 0.01 e in the median, and by about 0.3 e at most, in perchlorates, where our DFT code's match a calculation with all the electrons."}, "notes": ["A Bader charge is not an oxidation state: in a salt it's usually smaller, and in an alloy it also counts how the atoms share the space.", "Our own script averages the atoms' charges, and gives any maximum of the density on a bond between two like atoms of a non-metal or metalloid to those atoms.", "The remaining notes are on the crystal's structure and ground state.", "The gap of a halide in r²SCAN is typically 25 to 35% too narrow, by our tests."], "values": {"mean_charges_e": {"Na": 0.91, "Ca": 1.69, "In": 2.22, "F": -0.81}, "mean_basin_volumes_Å3": {"Na": 8.1, "Ca": 11.4, "In": 10.9, "F": 14.2}}, "structure": {"cell": {"a": 3.839, "b": 5.358, "c": 7.571}, "sites": [["Na", "1a", 0, 0, 0], ["Ca", "2t", 0.5, 0.5, 0.2387], ["In", "1c", 0, 0, 0.5], ["F", "2o", 0.5, 0.2556, 0], ["F", "2p", 0.5, 0.231, 0.5], ["F", "4u", 0, 0.2468, 0.2786]], "relaxed_in": "r²SCAN", "starting_structure": "a calculated one from the Alexandria database"}, "ground_state": {"method": "r²SCAN", "program": "our DFT code", "energy_above_hull_meV_per_atom": 30, "magnetic_order": "none"}, "run_times": {"this_property": ["Our DFT code, r²SCAN single point with Bader charges (12 atoms, 240 k-points): 39 s on 4 vCPUs (Intel Xeon)."]}}